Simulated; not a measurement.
{"formula": "GeO2", "space_group": "P4_2/mnm", "property": "the elastic constants, and the bulk, shear and Young's moduli", "method": {"name": "small strains, starting from the crystal as relaxed in LAK", "program": "VASP 6.6.1", "run_in": "LAK", "as_run": ["VASP strained the relaxed crystal, in LAK."], "in_general": "The cell is strained slightly along each independent direction, its atoms are relaxed, and the elastic constants are read from the stresses, in the ground state's own method and magnetic order. The moduli are Hill's means for a dense polycrystal at 0 K. They say how a perfect crystal gives at first, and nothing of when it yields or breaks. Our DFT code, VASP or ABINIT gives the forces and stresses, and our own scripts fit the constants to them. Outside our DFT code they also relax the atoms, and they correct VASP's stress for its cutoff."}, "notes": ["VASP strained the relaxed crystal, in LAK."], "caution": "Some of these results are doubtful; see the notes after them.", "values": {"bulk_modulus_in_GPa": null, "shear_modulus_in_GPa": null, "Young's_modulus_in_GPa": null}, "structure": {"cell": {"a": 4.439, "c": 2.892}, "sites": [["Ge", "2a", 0, 0, 0], ["O", "4f", 0.3066, 0.3066, 0]], "relaxed_in": "LAK", "starting_structure": "a measured one from the Crystallography Open Database"}, "notes_on_the_results": {"notes": ["Stiffness: no reliable result. Two cells with opposite strains lie on average 0.27 meV per atom lower than they would if their stress were linear in the strain, so the stresses give no reliable elastic constants. That happens where the atoms are about to shift off their places, and any strain of that kind tips them.", "A linear fit to the stresses all the same gives, in GPa, C₁₁ = 277, C₁₂ = 165, C₁₃ = 169, C₃₃ = 558, C₄₄ = 158, C₆₆ = 250 (atoms relaxed under strains of about 1%, x along a and y in the plane of a and b). Hill's mean of those gives a bulk modulus of 225 GPa and a shear modulus of 137 GPa. These numbers may be far off, and don't count as results."]}, "run_times": {"this_calculation": ["The learned potential PET-OMat, finite-difference Hessian to precondition DFT's relaxation, 5 runs (6 atoms): 12 to 13 s each on 4 vCPUs (AMD EPYC), summing to 64 s.", "VASP, LAK relaxation in a fixed cell for the elastic constants, 2 runs (6 atoms, 300 k-points, 4 steps): 2.1 to 2.7 min each on 16 vCPUs (AMD EPYC).", "VASP, LAK relaxation in a fixed cell for the elastic constants, 3 runs (6 atoms, 300 k-points): from 83 s (2 steps) to 2.5 min (3 steps) on 4 vCPUs (AMD EPYC), summing to 5.7 min.", "Together these used 1.7 vCPU-hours."]}}